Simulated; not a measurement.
{"formula": "Sr2GdCu2NbO8", "space_group": "I4/mcm", "property": "relaxed structure and formation energy", "method": {"name": "r²SCAN", "program": "dft", "known_error": "On oxides and halides in our tests, it missed measured formation enthalpies by 0.07 eV per atom and volumes by 1% on average. Its competing phases and elements may have used any of our builds. Put on one zero, their energies agreed within 0.13 meV per atom in nine of ten, but about one magnetic run in fifty ended in another state."}, "notes": ["A learned potential took the relaxation's first steps, and DFT finished it. No distortion of lower symmetry was looked for, except any that an order of spins or orbitals brings, so the crystal may be unstable against one.", "The hull is built from a list of measured and predicted phases of these elements, in the same method. Most of those were relaxed by a learned potential and then loosely by DFT, which in a few left the potential's cell as it was.", "In our tests the cohesive energies of 22 transition metals missed by 0.4 eV per atom on average, and a compound carries its elements' errors in proportion.", "A label such as O1 counts that element's sites, in the structure's order.", "Our list of phases has no other structure of this formula, so none was compared.", "r²SCAN can choose the wrong magnetic order, or give one to a crystal that really has none."], "caution": "Some of these results are doubtful; see the notes after them.", "structure": {"cell": {"a": 5.459, "c": 23.273}, "sites": [["Sr", "8g", 0, 0.5, 0.1], ["Gd", "4b", 0, 0.5, 0.25], ["Cu", "8f", 0, 0, 0.1803], ["Nb", "4c", 0, 0, 0], ["O", "8f", 0, 0, 0.0838], ["O", "8h", 0.183, 0.683, 0], ["O", "16l", 0.2454, 0.7454, 0.3138]], "relaxed_in": "r²SCAN", "before_relaxation": {"source": "a calculated one from the Open Quantum Materials Database", "space_group": "I4/mcm", "cell": {"a": 5.452, "c": 23.21}, "sites": [["Sr", "8g", 0, 0.5, 0.1009], ["Gd", "4b", 0, 0.5, 0.25], ["Cu", "8f", 0, 0, 0.1807], ["Nb", "4c", 0, 0, 0], ["O", "8f", 0, 0, 0.0851], ["O", "8h", 0.1761, 0.6761, 0], ["O", "16l", 0.2441, 0.7441, 0.313]]}}, "values": {"formation_energy_eV_per_atom": -2.602, "energy_above_hull_meV_per_atom": 2, "cohesive_energy_eV_per_atom": 5.79, "band_gap_eV": 0.57, "gap_is_direct": false, "least_direct_gap_eV": 0.99, "density_g_per_cm3": 6.52, "volume_Å3_per_atom": 12.38, "magnetic_order": "antiferromagnetic", "kind_of_order_is_decided_in_this_method": false, "net_moment_μB_per_formula_unit": 0.0, "dimensions_of_bonding": 3, "is_polar": false, "nearest_neighbours_Å": {"Cu–O": 1.94, "Nb–O": 1.95, "Gd–O": 2.41, "Sr–O": 2.72}, "neighbours": {"Sr": "10 O (2 at 2.72, 6 at 2.76 and 2 at 2.81 Å) [2 more O at 3.38 Å]", "Gd": "8 O (4 at 2.41 and 4 at 2.46 Å) [GdO₈ cube]", "Cu": "5 O (4 at 1.94 and 1 at 2.25 Å) [CuO₅ square pyramid]", "Nb": "6 O (2 at 1.95 and 4 at 2.00 Å) [NbO₆ octahedron]", "O1": "1 Nb at 1.95 Å, 1 Cu at 2.25 Å (Nb–O–Cu 180°) and 4 Sr at 2.76 Å", "O2": "2 Nb at 2.00 Å (150° apart) and 2 Sr at 2.72 Å", "O3": "2 Cu at 1.94 Å (172° apart), 2 Gd at 2.41 and 2.46 Å and 2 Sr at 2.76 and 2.81 Å"}, "shortest_distances_of_other_pairs_Å": {"Gd–Cu": 3.17, "Cu–Cu": 3.24, "Sr–Cu": 3.31, "Sr–Gd": 3.49, "Sr–Nb": 3.59, "Sr–Sr": 3.86, "Gd–Gd": 3.86, "Nb–Nb": 3.86}, "lowest_mixture_of_other_formulas": [{"formula": "Sr2GdNbO6", "space_group": "P2_1/c", "share_of_atoms": 0.714, "formation_energy_eV_per_atom": -3.338, "structure_is_by_analogy": true}, {"formula": "CuO", "space_group": "C2/c", "share_of_atoms": 0.286, "formation_energy_eV_per_atom": -0.771, "structure_is_from": "the Materials Project"}], "energy_above_that_mixture_meV_per_atom": 2}, "notes_on_the_results": {"notes": ["Through its 10 O, Sr shares faces with 4 Sr, 1 Gd and 4 Cu, edges with 1 Sr and 4 Nb, and corners with 4 Sr and 4 Gd. Through its 8 O, Gd shares faces with 2 Sr, edges with 4 Gd and 8 Cu, and corners with 8 Sr. Through its 5 O, Cu shares faces with 4 Sr, edges with 4 Gd, and corners with 4 Cu (Cu–O–Cu 172°) and 1 Nb. Through its 6 O, Nb shares edges with 8 Sr, and corners with 2 Cu and 4 Nb (Nb–O–Nb 150°).", "The formation energy is relative to fcc Sr (ferromagnetic in r²SCAN, unlike the real metal; the moments lower that metal by about 8 meV per Sr atom), ferromagnetic hcp Gd, fcc Cu, bcc Nb and O₂ molecules.", "The magnetic order is undecided, since the lowest states are too close to rank with confidence.", "The band gap is indirect, from the zone-boundary point k = (0.5, 0, 0.5) to the zone-boundary point k = (0.5, 0.5, 0). The least direct gap lies at the zone-boundary point k = (0.5, 0.5, 0). Here k is in the reciprocal axes of the conventional cell.", "Without a U, the gap in r²SCAN of a compound with moments on an open d shell can be several times too narrow."]}, "run_times": {"relaxation_and_ground_state": ["The learned potential PET-OMat, first guess at the structure, which DFT may not use (28 atoms): 8 s on 4 vCPUs (Intel Xeon).", "r²SCAN single point, 2 runs (28 atoms, 25 k-points, spin-polarised): 21 to 26 s each on 4 vCPUs (AMD EPYC).", "r²SCAN single point, 21 runs (spin-polarised): from 11 s (28 atoms, 72 k-points, light settings) to 77 s (56 atoms, 36 k-points, light settings) on 16 vCPUs (AMD EPYC), summing to 12 min.", "r²SCAN relaxation, 6 runs (28 atoms, spin-polarised): from 35 s (147 k-points, 6 steps) to 79 s (147 k-points, 5 steps) on 16 vCPUs (AMD EPYC), summing to 5.7 min.", "r²SCAN single point (28 atoms, 72 k-points, spin-polarised, light settings): 43 s on 16 vCPUs (AMD EPYC).", "r²SCAN single point (28 atoms, 25 k-points, spin-polarised): 25 s on 4 vCPUs (AMD EPYC).", "r²SCAN relaxation (28 atoms, 147 k-points, spin-polarised, 7 steps): 42 s on 16 vCPUs (AMD EPYC).", "r²SCAN single point with band energies, 6 runs (28 atoms, 147 k-points, spin-polarised): from 45 s (bands at 15 k-points) to 88 s (bands at 81 k-points) on 16 vCPUs (AMD EPYC), summing to 6.3 min.", "Together these used 6.8 vCPU-hours."]}}